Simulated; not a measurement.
{"title": "Co-reactant's ligand exchange, on hydroxylated monoclinic ZrO₂(-111), with 4.5 bridging OH per nm²: first HfCp(NMe₂)₃ binds at O–H and loses NMe₂ as HNMe₂; and in this step H₂O replaces the grafted group's NMe₂ with OH, releasing HNMe₂", "sort": "co-reactant's ligand exchange", "process": "Steps of this sort occur in a co-reactant's half-cycle of atomic layer deposition. These molecules and this surface are one of many combinations that were calculated for comparison, and need not be a working process.", "equation": "O–Hf(C₅H₅)(NMe₂)₂* + H₂O → O–Hf(C₅H₅)(NMe₂)(OH)* + HNMe₂", "notation": "A star marks what is bound to the surface. The atoms before a grafted atom count the surface's hydrogens that its ligands have taken, and it may be bonded to more. Cp is cyclopentadienyl and NMe₂ is dimethylamido.", "surface": "hydroxylated monoclinic ZrO₂(-111), with 4.5 bridging OH per nm², carrying the product of O–H* + HfCp(NMe₂)₃ → O–Hf(C₅H₅)(NMe₂)₂* + HNMe₂. Its Hf atom is bonded to two O of the face's own", "molecules": ["HfCp(NMe₂)₃, (cyclopentadienyl)tris(dimethylamido)hafnium", "H₂O, water", "HNMe₂, dimethylamine"], "series": [{"series": "on several surfaces: first HfCp(NMe₂)₃ binds at X–H and loses NMe₂ as HNMe₂; and in this step H₂O replaces the grafted group's NMe₂ with OH, releasing HNMe₂", "what_changes": "the surface", "here": "hydroxylated monoclinic ZrO₂(-111), with 4.5 bridging OH per nm²"}, {"series": "on hydroxylated monoclinic ZrO₂(-111), with 4.5 bridging OH per nm²: first M(C₅H₅)(NMe₂)₃ binds at O–H and loses NMe₂ as HNMe₂; and in this step H₂O replaces the grafted group's NMe₂ with OH, releasing HNMe₂", "what_changes": "the central atom M", "here": "Hf"}, {"series": "on hydroxylated monoclinic ZrO₂(-111), with 4.5 bridging OH per nm²: first a precursor of Hf binds at O–H and loses NMe₂ as HNMe₂; and in this step H₂O replaces the grafted group's NMe₂ with OH, releasing HNMe₂", "what_changes": "the rest of the precursor", "here": "HfCp(NMe₂)₃"}], "method": {"slab": "The slab was cut from the bulk crystal, with 3 trilayers, of which the lowest is held. Water was split on it, at places that were sought with the learned potential PET-MAD and ranked in r²SCAN+rVV10. Its back has the same ending, which is held too. The cell has r²SCAN+rVV10's own lattice constants. Every OH bridges two Zr, whereas half of those on the like face of HfO₂ are terminal, so the two differ in their sites as well as their cation. For this record DFT relaxed all but the 45 held atoms of the slab's 154 (HfZr₃₆C₉H₂₈N₂O₇₈), in a periodic cell of 11.97 by 12.18 Å at 114° (1.33 nm²) that is 27.5 Å high.", "dft": "Plane-wave PAW DFT in our DFT code, with a cutoff of 540 eV (around which the plane waves fade out), the Γ point alone, Gaussian smearing of 0.01 eV and a dipole correction. Each gas is one molecule in a box, at the same cutoff. Structures were converged on r²SCAN+rVV10's own forces, to 0.03 eV/Å unless a doubt says otherwise, by our optimiser, in which a learned potential only chooses the next point. Each energy is then a single point with a search for lower electronic states, magnetic ones included. The values in HSE06-D3(BJ), rev-vdW-DF2, RPBE and ωB97M-V are such single points on r²SCAN+rVV10's structures, and not those methods' own minima or saddles. RPBE has no dispersion term, so can put a state that dispersion binds, as it does a large adsorbed molecule, far too high.", "search": "Paths were searched with the potential PET-MAD (PET-MAD-S 1.6, learned from r²SCAN without spin), with D3(BJ) added. From 3 choices of reacting atoms it relaxed 213 poses with the bonds half made, tried to climb from 32 of them to saddles, and drove the bonds from 20 other starts, and found 40 paths, repeats included. The choices were of these sorts: at the grafted Hf, with the molecule's hydrogen going straight to the NMe₂; at the grafted Hf, with the molecule's proton passed on by an OH bonded to two Zr. A second learned potential made 172 further searches for saddles and relaxed 200 poses of the adsorbed gas. 4 of the lowest paths were then tried in DFT. The record gives one that runs downhill from the gas if there is one, and otherwise the lowest, preferring those without side reactions. Each saddle has a negative curvature in DFT, and was followed down on both sides. A lower path, or another reaction altogether, may exist. Any barrier between the gas and the path's start wasn't searched for in DFT.", "zero_point_terms": "They are harmonic, from the vibrations of 13 atoms at and around the reacting bonds, with all the others held. Each is for r²SCAN+rVV10's own states, and needn't suit a method whose value is between others.", "warnings": "The optimiser's points go through the program's interface for dynamics, which can warn of a trajectory's energy whenever the search jumps to an unrelated structure. A real change of electronic state at a given structure shows against its single point, and is then listed as a doubt."}, "known_errors": ["This sort of step missed our check against measurements. Against 4 measured apparent activation energies, of silanes with silica's OH and of water with Al–CH₃, with zero-point terms added, r²SCAN+rVV10 was off by 0.27 eV on average (31% of their mean size), and too low in 2. On the same structures the error was 0.26 eV (30%) in HSE06-D3(BJ), 0.28 eV (33%) in rev-vdW-DF2, 0.48 eV (56%) in RPBE. Of 5 differences over 0.3 eV between those cases, r²SCAN+rVV10 had the right sign in 3, and was off by 0.45 eV (55%) on average. One reference was measured in supercritical CO₂, and one is our slope through two measured rates. No barrier of a metal precursor, or on a nitride, was checked. As a rough test of energies, one molecule's ligand exchanges in r²SCAN+rVV10 released this share of a whole cycle's measured heat, which includes the film's condensation: 72% for Al₂O₃.", "In 97 random steps of this kind, searched with one potential, a second search with twice the tries found a path more than 0.1 eV lower, or one with no barrier, in 16, where barriers averaged 0.9 eV. Three slower ones hadn't ended, and neither search can find a mechanism that wasn't among its routes.", "On our structures, mostly of non-metals, VASP's single points repeated 133 of r²SCAN+rVV10's barriers to 0.008 eV on average (1% of their mean size), and 159 reaction energies to 0.012 eV (1%). A finer k-mesh moved such values by under 0.01 eV on average (under 1%), and by 0.17 eV at most.", "Energies are electronic ones, extrapolated to no smearing, with no zero-point, thermal or entropy terms and no spin–orbit coupling. They hold for this slab and coverage, and the slab's size wasn't varied for this case."], "doubts": ["Some of these results are doubtful; see the notes after them."], "reacting_bonds": {"site_and_mechanism": "at the grafted Hf, with the molecule's hydrogen going straight to the NMe₂", "bonds_to_form": ["H156–N138", "Hf126–O155"], "bonds_to_break": ["O155–H156"], "bonds_free_to_break_or_stay": ["Hf126–N138"]}, "outcome": "One saddle was found on the path. The path's largest rise is from the path's end to the products apart.", "values": [{"quantity": "barrier", "definition": "The energy of the saddle less that of the adsorbed complex. The path itself starts 0.79 eV above the latter, and no barrier between those two was calculated.", "eV": {"r²SCAN+rVV10": 0.81, "HSE06-D3(BJ)": 0.97, "rev-vdW-DF2": 0.8, "RPBE": 1.07, "ωB97M-V": 0.82}, "agreement": "The slab's 4 methods with dispersion span 0.17 eV, or 21% of r²SCAN+rVV10's value.", "zero_point_term_to_add_eV": {"r²SCAN+rVV10": -0.05}}, {"quantity": "saddle's energy from the gas", "definition": "The energy of the saddle less that of the reactants apart. It's negative where the saddle lies below the gas's level.", "eV": {"r²SCAN+rVV10": -0.43, "HSE06-D3(BJ)": -0.26, "rev-vdW-DF2": -0.3, "RPBE": 0.47, "ωB97M-V": -0.35}, "agreement": "The slab's 4 methods with dispersion agree on the sign, and span 0.17 eV, or 40% of r²SCAN+rVV10's value. RPBE, without dispersion, has the opposite sign to r²SCAN+rVV10.", "zero_point_term_to_add_eV": {"r²SCAN+rVV10": 0.06}}, {"quantity": "reverse barrier", "definition": "The energy of the saddle less that of the path's end.", "eV": {"r²SCAN+rVV10": 1.11, "HSE06-D3(BJ)": 1.08, "rev-vdW-DF2": 1.03, "RPBE": 1.01, "ωB97M-V": 1.19}, "agreement": "The slab's 4 methods with dispersion span 0.16 eV, or 14% of r²SCAN+rVV10's value.", "zero_point_term_to_add_eV": {"r²SCAN+rVV10": -0.13}}, {"quantity": "largest rise", "definition": "Each method's own largest rise from one state to a later one, between the reactants and the products, among the states that it calculated. In r²SCAN+rVV10 it's from the path's end to the products apart.", "eV": {"r²SCAN+rVV10": 1.01, "HSE06-D3(BJ)": 0.97, "rev-vdW-DF2": 0.86, "RPBE": 1.07, "ωB97M-V": 1.08}, "agreement": "The slab's 4 methods with dispersion span 0.22 eV, or 22% of r²SCAN+rVV10's value.", "zero_point_term_to_add_eV": {"r²SCAN+rVV10": -0.1}}, {"quantity": "adsorption energy", "definition": "The energy of the adsorbed complex less that of the reactants apart. It's negative where the gas binds. The value includes a change of the surface's own, in which Zr104–O120 parted. Only places near the reacting sites were searched.", "eV": {"r²SCAN+rVV10": -1.23, "HSE06-D3(BJ)": -1.23, "rev-vdW-DF2": -1.09, "RPBE": -0.6, "ωB97M-V": -1.16}, "agreement": "The slab's 4 methods with dispersion agree on the sign, and span 0.14 eV, or 11% of r²SCAN+rVV10's value. RPBE, without dispersion, has the same sign as r²SCAN+rVV10.", "zero_point_term_to_add_eV": {"r²SCAN+rVV10": 0.11}}, {"quantity": "reaction energy", "definition": "The energy of the products apart less that of the reactants apart. It's negative where the step releases energy. The surface after was relaxed from this path's end, and may not be in its lowest form.", "eV": {"r²SCAN+rVV10": -0.53, "HSE06-D3(BJ)": -0.41, "rev-vdW-DF2": -0.46, "RPBE": -0.63, "ωB97M-V": -0.46}, "agreement": "The slab's 4 methods with dispersion agree on the sign, and span 0.12 eV, or 23% of r²SCAN+rVV10's value. RPBE, without dispersion, has the same sign as r²SCAN+rVV10.", "zero_point_term_to_add_eV": {"r²SCAN+rVV10": 0.08}}, {"quantity": "reaction energy to the lowest product found", "definition": "The same equation's energy, to the lowest product of a separate search over sites and conformers, which a learned potential proposed and DFT relaxed. No path to that product was calculated. This case's series take this value. Its route or site, before it relaxed: at the grafted Hf, with the molecule's proton passed on by an OH bonded to two Zr. In it Zr105 is bonded to O84, O110, O112, O85, O108, O115 and N138; O115 is bonded to H156, Zr92 and Zr105; O155 is bonded to H157, Hf126 and Zr102; H156 is bonded to O115.", "eV": {"r²SCAN+rVV10": -1.62, "HSE06-D3(BJ)": -1.53, "rev-vdW-DF2": -1.51, "RPBE": -1.91, "ωB97M-V": -1.61}, "agreement": "The slab's 4 methods with dispersion agree on the sign, and span 0.11 eV, or 7% of r²SCAN+rVV10's value. RPBE, without dispersion, has the same sign as r²SCAN+rVV10."}, {"quantity": "reaction energy before anything leaves", "definition": "The energy of the path's end less that of the reactants apart.", "eV": {"r²SCAN+rVV10": -1.54, "HSE06-D3(BJ)": -1.34, "rev-vdW-DF2": -1.32, "RPBE": -0.54, "ωB97M-V": -1.54}, "agreement": "The slab's 4 methods with dispersion agree on the sign, and span 0.22 eV, or 14% of r²SCAN+rVV10's value. RPBE, without dispersion, has the same sign as r²SCAN+rVV10.", "zero_point_term_to_add_eV": {"r²SCAN+rVV10": 0.19}}, {"quantity": "desorption energy of what leaves", "definition": "The energy of the products apart less that of the path's end. It includes the surface's relaxation afterwards, and no barrier to it was searched for.", "eV": {"r²SCAN+rVV10": 1.01, "HSE06-D3(BJ)": 0.93, "rev-vdW-DF2": 0.86, "RPBE": -0.09, "ωB97M-V": 1.08}, "agreement": "The slab's 4 methods with dispersion agree on the sign, and span 0.22 eV, or 22% of r²SCAN+rVV10's value. RPBE, without dispersion, has the opposite sign to r²SCAN+rVV10.", "zero_point_term_to_add_eV": {"r²SCAN+rVV10": -0.1}}], "rate_constants": {"about": "log₁₀ of rates in s⁻¹ over one saddle at one site, by harmonic transition-state theory. Each takes its method's energies, and r²SCAN+rVV10's quantum vibrations of the atoms that the zero-point terms cover, with those under 50 cm⁻¹ raised to that. The spread is that of the methods with dispersion. It isn't the whole error, since tunnelling, other paths, anharmonic motion and the other atoms' entropy are left out. None is given where a barrier is too low for the theory, or from a molecule that the method binds by under 3kT. They haven't been checked against measurements, and aren't rates of growth or etching.", "tables": [{"of": "From the gas over the saddle. It's for a free site and an ideal gas at 1 Torr, and holds while adsorbed molecules mostly desorb again. None is given where they would mostly fill the site.", "rates": [{"celsius": 200, "log10_per_second": {"r²SCAN+rVV10": null, "HSE06-D3(BJ)": null, "rev-vdW-DF2": 4.1, "RPBE": -4.0, "ωB97M-V": null}}, {"celsius": 300, "log10_per_second": {"r²SCAN+rVV10": 4.8, "HSE06-D3(BJ)": 3.3, "rev-vdW-DF2": 3.6, "RPBE": -3.1, "ωB97M-V": 4.1}, "spread_in_decades": 1.5}, {"celsius": 400, "log10_per_second": {"r²SCAN+rVV10": 4.3, "HSE06-D3(BJ)": 3.0, "rev-vdW-DF2": 3.3, "RPBE": -2.5, "ωB97M-V": 3.7}, "spread_in_decades": 1.3}]}, {"of": "From the adsorbed complex over the saddle. The molecule can desorb instead, so this doesn't rank gases by how readily they react. Another stretch of the step rises by more than this barrier, so the whole step can be slower.", "rates": [{"celsius": 100, "log10_per_second": {"r²SCAN+rVV10": 2.2, "HSE06-D3(BJ)": 0.0, "rev-vdW-DF2": 2.3, "RPBE": -1.3, "ωB97M-V": 2.1}, "spread_in_decades": 2.3}, {"celsius": 200, "log10_per_second": {"r²SCAN+rVV10": 4.4, "HSE06-D3(BJ)": 2.6, "rev-vdW-DF2": 4.5, "RPBE": 1.7, "ωB97M-V": 4.3}, "spread_in_decades": 1.9}, {"celsius": 300, "log10_per_second": {"r²SCAN+rVV10": 5.8, "HSE06-D3(BJ)": 4.4, "rev-vdW-DF2": 5.9, "RPBE": 3.6, "ωB97M-V": 5.8}, "spread_in_decades": 1.5}, {"celsius": 400, "log10_per_second": {"r²SCAN+rVV10": 6.8, "HSE06-D3(BJ)": 5.6, "rev-vdW-DF2": 6.9, "RPBE": 4.9, "ωB97M-V": 6.8}, "spread_in_decades": 1.3}]}, {"of": "Backwards from the path's end over the saddle. The molecule can desorb instead, so this doesn't rank gases by how readily they react.", "rates": [{"celsius": 100, "log10_per_second": {"r²SCAN+rVV10": -0.9, "HSE06-D3(BJ)": -0.4, "rev-vdW-DF2": 0.3, "RPBE": null, "ωB97M-V": -1.9}, "spread_in_decades": 2.2}, {"celsius": 200, "log10_per_second": {"r²SCAN+rVV10": 2.0, "HSE06-D3(BJ)": 2.3, "rev-vdW-DF2": 2.9, "RPBE": null, "ωB97M-V": 1.1}, "spread_in_decades": 1.8}, {"celsius": 300, "log10_per_second": {"r²SCAN+rVV10": 3.8, "HSE06-D3(BJ)": 4.1, "rev-vdW-DF2": 4.6, "RPBE": null, "ωB97M-V": 3.1}, "spread_in_decades": 1.5}, {"celsius": 400, "log10_per_second": {"r²SCAN+rVV10": 5.1, "HSE06-D3(BJ)": 5.3, "rev-vdW-DF2": 5.8, "RPBE": null, "ωB97M-V": 4.5}, "spread_in_decades": 1.3}]}]}, "states": {"about": "All of these are r²SCAN+rVV10's, unless a key names another method. An atom's number is its place in the cell, and a bonded neighbour is any atom within about 1.3 times the sum of the covalent radii, which at a saddle can be a mere contact. Energies count from the surface before the step, with any arriving gas far away. An imaginary wavenumber is from DFT's curvature along a direction that the optimiser's model gave, so its size is a lower limit. Stiff vibrations are the harmonic ones above 1300 cm⁻¹, of the atoms around the reacting bonds alone. A slab's gap and edges are those of the whole thin slab at its k-points, surface states and underside included, so they aren't the material's own. Where a molecule has no bound empty level, its LUMO is a state of its box. The dipole is the whole cell's, and is positive where its positive end is on top.", "in_order": [{"state": "the surface before the step", "is": "a minimum", "lengths_Å": {"Hf126–N138": 2.09}, "bonded_neighbours_Å": {"Hf126": "O118 1.95, O108 2.30, N138 2.09, N147 2.25, C127 2.52, C128 2.53, C131 2.59, C129 2.60, C130 2.63", "N138": "C137 1.45, C139 1.45, Hf126 2.09"}, "bader_charges_e": {"Hf126": 2.45, "N138": -1.21}, "gap_eV": {"r²SCAN+rVV10": 2.61, "HSE06-D3(BJ)": 3.54}, "band_edges_from_the_vacuum_eV": {"r²SCAN+rVV10": {"highest_filled": -4.72, "lowest_empty": -2.1}, "HSE06-D3(BJ)": {"highest_filled": -5.25, "lowest_empty": -1.72}}, "dipole_e_Å": 0.01}, {"state": "the arriving gas", "is": "a molecule of H₂O", "lengths_Å": {"O155–H156": 0.96}, "stiff_vibrations_per_cm": [1642, 3811, 3913], "bonded_neighbours_Å": {"O155": "H156 0.96, H157 0.96", "H156": "O155 0.96"}, "bader_charges_e": {"O155": -1.13, "H156": 0.57}, "homo_lumo_gap_eV": {"r²SCAN+rVV10": 7.22, "HSE06-D3(BJ)": 7.97}}, {"state": "the adsorbed complex", "is": "a minimum off the path, the lowest that was found with the gas whole, which may lie at another site", "energy_eV": -1.23, "lengths_Å": {"O155–H156": 0.96, "O155–Zr104": 2.26, "H157–O120": 1.51}, "bonded_neighbours_Å": {"Zr104": "O109 2.05, O83 2.08, O87 2.16, O113 2.21, O106 2.22, O116 2.23, O155 2.26", "O120": "H124 0.96, Zr99 2.08", "O155": "H156 0.96, H157 1.03, Zr104 2.26", "H156": "O155 0.96", "H157": "O155 1.03"}, "bader_charges_e": {"Zr104": 2.71, "O120": -1.26, "O155": -1.24, "H156": 0.6, "H157": 0.65, "sum over the atoms from the gas": 0.02}, "gap_eV": {"r²SCAN+rVV10": 2.65, "HSE06-D3(BJ)": 3.57}, "dipole_e_Å": 0.1, "other_bonds_since_the_reactants": "Zr104–O155 formed, and Zr104–O120 parted"}, {"state": "the path's start", "is": "a minimum", "energy_eV": -0.44, "lengths_Å": {"H156–N138": 1.8, "Hf126–O155": 2.46, "O155–H156": 1.0, "Hf126–N138": 2.18}, "other_bonds_since_the_reactants": "Zr105–O118 formed"}, {"state": "the saddle", "is": "a saddle", "energy_eV": -0.43, "lengths_Å": {"H156–N138": 1.53, "Hf126–O155": 2.4, "O155–H156": 1.08, "Hf126–N138": 2.25}, "angles_deg": {"O155–H156–N138": 148, "Hf126–N138–H156": 72, "H156–O155–Hf126": 71, "N138–Hf126–O155": 65}, "imaginary_wavenumber_per_cm": 202, "bonded_neighbours_Å": {"Hf126": "O118 2.03, O108 2.15, O155 2.40, N147 2.20, N138 2.25, H156 2.29, C127 2.56, C131 2.56, C130 2.63, C128 2.63, C129 2.68", "N138": "C137 1.46, C139 1.46, Hf126 2.25", "O155": "H157 0.99, H156 1.08, Hf126 2.40", "H156": "O155 1.08, Hf126 2.29"}, "bader_charges_e": {"Hf126": 2.5, "N138": -1.22, "O155": -1.29, "H156": 0.58}, "gap_eV": {"r²SCAN+rVV10": 3.04, "HSE06-D3(BJ)": 4.03}, "dipole_e_Å": 0.12, "other_bonds_since_the_reactants": "Zr105–O118 formed"}, {"state": "the path's end", "is": "a minimum", "energy_eV": -1.54, "lengths_Å": {"H156–N138": 1.02, "Hf126–O155": 2.12, "O155–H156": 2.49, "Hf126–N138": 2.51}, "bonded_neighbours_Å": {"Hf126": "O118 2.03, O108 2.07, O155 2.12, N147 2.22, N138 2.51, C131 2.56, C127 2.59, C130 2.60, C128 2.66, C129 2.67", "N138": "H156 1.02, C137 1.47, C139 1.47, Hf126 2.51", "O155": "H157 0.97, Hf126 2.12, Zr98 2.44", "H156": "N138 1.02"}, "bader_charges_e": {"Hf126": 2.51, "N138": -1.08, "O155": -1.28, "H156": 0.37}, "gap_eV": {"r²SCAN+rVV10": 3.73, "HSE06-D3(BJ)": 4.69}, "dipole_e_Å": 0.68, "other_bonds_since_the_reactants": "Zr98–O155 and Zr105–O118 formed"}, {"state": "the surface after the step", "is": "a minimum", "lengths_Å": {"Hf126–O155": 2.11}, "stiff_vibrations_per_cm": [3788], "bonded_neighbours_Å": {"Hf126": "O108 1.98, O118 2.03, O155 2.11, N147 2.21, C127 2.51, C131 2.53, C128 2.58, C130 2.59, C129 2.63", "O155": "H157 0.96, Hf126 2.11, Zr98 2.48"}, "bader_charges_e": {"Hf126": 2.47, "O155": -1.27}, "gap_eV": {"r²SCAN+rVV10": 3.7, "HSE06-D3(BJ)": 4.68}, "band_edges_from_the_vacuum_eV": {"r²SCAN+rVV10": {"highest_filled": -5.52, "lowest_empty": -1.82}, "HSE06-D3(BJ)": {"highest_filled": -6.08, "lowest_empty": -1.41}}, "dipole_e_Å": 0.27, "other_bonds_since_the_reactants": "Zr98–O155 and Zr105–O118 formed"}, {"state": "the leaving gas", "is": "a molecule of C₂H₇N", "lengths_Å": {"H156–N138": 1.01}, "bonded_neighbours_Å": {"N138": "H156 1.01, C139 1.45, C137 1.45", "H156": "N138 1.01"}, "bader_charges_e": {"N138": -1.03, "H156": 0.34}, "homo_lumo_gap_eV": {"r²SCAN+rVV10": 5.15, "HSE06-D3(BJ)": 5.61}}]}, "structures": {"about": "Positions in Å of the reacting groups and the atoms that hold them, with the vacuum along +z. The slab is periodic in its plane, so two bonded atoms may be printed a cell apart. The minima and saddles are r²SCAN+rVV10's.", "the path's start": "Zr98 1.42 -1.56 14.32; Hf126 2.92 -1.68 17.32; C137 1.61 -0.66 20.15; N138 1.47 -0.85 18.71; C139 0.35 -0.01 18.30; H140 1.73 0.40 20.40; H141 0.72 -1.01 20.70; H142 2.48 -1.18 20.55; H143 0.13 -0.15 17.24; H144 -0.56 -0.23 18.88; H145 0.56 1.06 18.46; O155 0.76 -2.85 17.12; H156 0.70 -2.29 17.96; H157 0.15 -2.44 16.45", "the saddle": "Zr98 1.41 -1.56 14.32; Hf126 2.93 -1.72 17.28; C137 1.49 -0.75 20.13; N138 1.36 -0.93 18.69; C139 0.31 -0.02 18.25; H140 1.70 0.30 20.38; H141 0.56 -1.02 20.65; H142 2.29 -1.35 20.55; H143 0.12 -0.14 17.18; H144 -0.63 -0.20 18.80; H145 0.58 1.04 18.43; O155 0.80 -2.83 17.14; H156 0.81 -2.18 18.01; H157 0.18 -2.42 16.49", "the path's end": "Zr98 1.38 -1.61 14.44; Hf126 3.02 -1.79 17.19; C137 1.66 -0.47 20.15; N138 1.29 -0.93 18.79; C139 0.28 -0.02 18.23; H140 2.11 0.52 20.07; H141 0.77 -0.39 20.79; H142 2.37 -1.15 20.60; H143 0.02 -0.33 17.22; H144 -0.62 0.00 18.85; H145 0.69 0.98 18.18; O155 1.21 -2.73 16.59; H156 0.86 -1.84 18.89; H157 0.33 -2.33 16.61"}, "notes_on_the_results": {"doubts": ["The path's start lies 0.79 eV above the adsorbed complex. No path up to it was converged, so a higher saddle may lie there. Or a much easier way may start from that complex.", "In the adsorbed complex, from which the barrier counts, the gas is bonded to Zr104 and not to the reacting site. It binds there by 1.23 eV in r²SCAN+rVV10, so much of that value may be its release, and not the reaction's own barrier.", "This path's product lies 1.1 eV above the lowest that was found in r²SCAN+rVV10, so the rise to it is this path's alone, and the step's may be far lower."]}, "run_times": ["search for the lowest product with the learned potential PET-MAD and D3(BJ), 2 runs (157 to 164 atoms): 751 to 787 s each on 16 vCPUs (AMD EPYC).", "first guesses at the step's saddles with the learned potential PET-MAD and D3(BJ), 2 runs (157 to 164 atoms): 833 to 871 s each on 16 vCPUs (AMD EPYC).", "relaxations with a learned potential, and not DFT, 3 runs (147 to 157 atoms): 33 to 54 s each on one shared H100.", "checks of the proposed structures with the learned potential PET-MAD and D3(BJ), 3 runs (157 to 164 atoms): 101 to 614 s each on 8 vCPUs (AMD EPYC, Intel Xeon).", "r²SCAN+rVV10 relaxation in our DFT code, with the learned potential PET-MAD choosing the steps, 13 runs (126 to 157 atoms): 38 to 283 s each on 16 vCPUs (AMD EPYC, Intel Xeon).", "r²SCAN+rVV10 single point in our DFT code, with a search for lower electronic states, 16 runs (126 to 157 atoms): 76 to 581 s each on 16 vCPUs (AMD EPYC, Intel Xeon).", "r²SCAN+rVV10 relaxation of a molecule in our DFT code, with the learned potential PET-MAD choosing the steps (38 atoms): 103 s on 16 vCPUs (AMD EPYC).", "r²SCAN+rVV10 single point of a molecule in our DFT code, with a search for lower electronic states (38 atoms): 48 s on 16 vCPUs (AMD EPYC).", "search for the step's paths with the learned potential PET-MAD and D3(BJ) (157 atoms): 8,204 s on 16 vCPUs (AMD EPYC).", "searches for saddles and their ends with a learned potential, and not DFT, 3 runs (157 atoms): 27 to 766 s each on one shared H100.", "turning groups about their bonds, with no energies: 4 s on 4 vCPUs (Intel Xeon).", "r²SCAN+rVV10 relaxation of a molecule in our DFT code, with the learned potential PET-MAD choosing the steps, 3 runs (3 to 10 atoms): 12 to 74 s each on 8 vCPUs (AMD EPYC, Intel Xeon).", "r²SCAN+rVV10 single point of a molecule in our DFT code, with a search for lower electronic states, 3 runs (3 to 10 atoms): 15 to 82 s each on 8 vCPUs (AMD EPYC, Intel Xeon).", "r²SCAN+rVV10 search for saddles and their ends in our DFT code, with the learned potential PET-MAD choosing the steps (157 atoms): 1,547 s on 16 vCPUs (AMD EPYC).", "rev-vdW-DF2 single point in our DFT code, with a search for lower electronic states, 2 runs (147 to 154 atoms): 50 to 100 s each on 16 vCPUs (AMD EPYC, Intel Xeon).", "RPBE single point in our DFT code, with a search for lower electronic states, 2 runs (147 to 154 atoms): 109 to 145 s each on 16 vCPUs (Intel Xeon).", "HSE06-D3(BJ) single point in our DFT code, with a search for lower electronic states, 2 runs (147 to 154 atoms): 19 to 25 s each on one H100.", "ωB97M-V single point in our DFT code, with a search for lower electronic states, 2 runs (147 to 154 atoms): 42 to 45 s each on one H100.", "rev-vdW-DF2 single point of a molecule in our DFT code, with a search for lower electronic states, 2 runs (3 to 10 atoms): 11 to 33 s each on 8 vCPUs (AMD EPYC, Intel Xeon).", "RPBE single point of a molecule in our DFT code, with a search for lower electronic states, 2 runs (3 to 10 atoms): 6 to 15 s each on 8 vCPUs (AMD EPYC).", "HSE06-D3(BJ) single point of a molecule in our DFT code, with a search for lower electronic states, 2 runs (3 to 10 atoms): 12 to 33 s each on 8 vCPUs (AMD EPYC).", "ωB97M-V single point of a molecule in our DFT code, with a search for lower electronic states, 2 runs (3 to 10 atoms): 34 to 94 s each on 8 vCPUs (AMD EPYC).", "rev-vdW-DF2 single points on 4 structures in our DFT code, with a search for lower electronic states (157 atoms): 221 s on 16 vCPUs (AMD EPYC).", "RPBE single points on 4 structures in our DFT code, with a search for lower electronic states (157 atoms): 221 s on 16 vCPUs (AMD EPYC).", "HSE06-D3(BJ) single points on 4 structures in our DFT code, with a search for lower electronic states (157 atoms): 97 s on one H100.", "ωB97M-V single points on 4 structures in our DFT code, with a search for lower electronic states (157 atoms): 175 s on one H100.", "r²SCAN+rVV10 force constants by finite differences in our DFT code, 5 runs (147 to 157 atoms): 633 to 2,400 s each on 16 vCPUs (Intel Xeon).", "r²SCAN+rVV10 force constants by finite differences in our DFT code, 2 runs (3 to 10 atoms): 35 to 294 s each on 8 vCPUs (AMD EPYC, AMD EPYC 9755)."]}